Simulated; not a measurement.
{"formula": "Sr2Sn2Bi", "space_group": "P4/mbm", "property": "optical response and colour of a metal", "method": {"name": "r²SCAN+rVV10", "program": "dft", "known_error": "In our tests on 21 metals, its reflectance near 633 nm missed the measured one by 4 percentage points in the median, but by 19 to 28 in copper, TiN and AuAl₂, and in an earlier test by 38 in VN."}, "notes": ["The spectrum is that of independent particles, without local fields or spin–orbit coupling. The free electrons' damping isn't calculated, but taken as 0.1 eV. The transitions between bands are smeared by 0.1 eV, and their lifetimes, which would smooth peaks and dips, are left out.", "A reflectance is a flat surface's at normal incidence, and the colour is that of its mirror reflection in daylight. They and ε are means over polarisations. The film is free-standing and has that mean ε, and the sunlight is AM1.5G. The sphere is far smaller than the wavelength, and a value for a range is a mean over photon energy. The dip is the lowest clear local minimum from 390 to 750 nm, and its place is only rough.", "The lowest plasmon is taken as the first energy at which ε₁ rises through zero with an ε₂ under 2, or under 5 if that zero is sharp. The strongest peak of energy loss can lie far higher. Over 8 eV ε₁ often grazes zero, so the plasmon can be many eV wide, and another zero could have counted. Its energy hasn't been tested against measurement."], "structure": {"cell": {"a": 8.265, "c": 4.84}, "sites": [["Sr", "4g", 0.1765, 0.6765, 0], ["Sn", "4h", 0.3777, 0.8777, 0.5], ["Bi", "2b", 0, 0, 0.5]], "relaxed_in": "r²SCAN+rVV10", "starting_structure": "a calculated one from the Alexandria database"}, "values": {"unscreened_plasma_energy_of_free_electrons_eV": 3.42, "least_unscreened_plasma_energy_over_polarisations_eV": 3.26, "polarisation_of_plasmon_and_onset": "along c", "lowest_plasmon_eV": 12.14, "interband_onset_eV": null, "reflectance_percent": {"450 nm": 48, "550 nm": 56, "633 nm": 56, "650 nm": 54}, "permittivity_at_633_nm": {"ε1": -7.1, "ε2": 22}, "dip_in_reflectance": {"wavelength_nm": 410, "reflectance_percent": 45}, "interband_ε2": {"0.5 eV": 18, "0.75 eV": 17, "1 eV": 22, "1.25 eV": 29, "1.5 eV": 32, "2 eV": 20, "3 eV": 10, "5 eV": 5.6}, "plasmonic_quality_−ε1/ε2_at_633_nm": 0.32, "colour_CIELAB": {"L*": 80, "a*": -1, "b*": 7, "C*": 7}, "sunlight_absorbed_by_an_opaque_piece_percent": 46, "daylight_through_a_10_nm_film_percent": 28, "width_of_hyperbolic_range_eV": 0.0, "absorption_of_a_small_sphere_in_water_um2_per_um3": {"400 to 700 nm": 15, "700 to 1350 nm": 7.3}, "mean_interband_ε2_from_800_to_2500_nm": 23}, "ground_state": {"method": "r²SCAN+rVV10", "program": "dft", "energy_above_hull_meV_per_atom": 57, "magnetic_order": "none"}, "notes_on_the_results": {"notes": ["The free electrons' plasma energy is 3.42 eV (3.3 across c and 3.7 along c). The plasmon is given for light polarised along c, where the crystal conducts best. That polarisation's ε₁ first rises through zero at 1.26 eV, but with an ε₂ of 3.0 that is too damped to count as a plasmon. With such a loss a zero counts only if its width is under a fifth of its energy, and this one's width is 0.29 eV, which depends on the assumed damping. The lowest zero that is sharp, or has little loss, is the plasmon at 12.14 eV.", "Up to 8 eV, the mean ε₂ of the transitions between bands has local peaks of 32 at 1.4 eV and 11 at 3.4 eV. For light polarised along c, the ε₂ of the transitions between bands is already over 1 at 0.3 eV, the lowest energy that is looked at, so no onset is given. A clear window, in which it stays under 1 just above the plasmon, is looked for only where the plasmon lies under 5 eV.", "At 633 nm, by axis, ε is −15 + 31i across c and 8.5 + 4.2i along c. Depending on the polarisation, it reflects 70% across c and 27% along c, a contrast of 43 points.", "Between 0.5 and 5 eV, a small sphere of it in water absorbs with its most prominent peak at 1.13 eV, where its cross-section for each volume is 13 μm² per μm³ and ε is −2.9 + 3.3i for the polarisation that absorbs most. By 5 eV that cross-section has risen further, to 104. The sphere's plasmon needs ε₁ near −3.5 and a small ε₂.", "From 1.54 eV to 5.37 eV, ε₁ is negative for one polarisation and positive for another, and that is the widest of several such stretches. But to count as hyperbolic it has to be larger in size than ε₂ in both, and no such range is 0.05 eV wide. Within that stretch it comes nearest at 2.52 eV, where ε is −11 + 11i across c and 6.6 + 3.1i along c."]}, "run_times": {"this_property": ["r²SCAN+rVV10 single point with independent-particle optics (10 atoms, 180 k-points, 45-point k-mesh for the optics, 173 bands, k·p interpolation between the k-points): 85 s on 4 vCPUs (AMD EPYC)."]}}